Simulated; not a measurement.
{"formula": "La2Ir3AuGe4", "space_group": "P-4m2", "property": "relaxed structure and formation energy", "method": {"name": "r²SCAN", "program": "dft", "known_error": "On alloys and other crystals with few anions or none in our tests, it missed measured formation enthalpies by 0.05 eV per atom and volumes by 1.5% on average. Its competing phases and elements may have used any of our builds. Put on one zero, their energies agreed within 0.13 meV per atom in nine of ten, but about one magnetic run in fifty ended in another state."}, "notes": ["A learned potential took the relaxation's first steps, and DFT finished it. No distortion of lower symmetry was looked for, except any that an order of spins or orbitals brings, so the crystal may be unstable against one.", "The values with spin–orbit coupling rest on a further run, with no atom moved. All the others leave it out.", "The hull is built from a list of measured and predicted phases of these elements, in the same method. Most of those were relaxed by a learned potential and then loosely by DFT, which in a few left the potential's cell as it was.", "In our tests the cohesive energies of 22 transition metals missed by 0.4 eV per atom on average, and a compound carries its elements' errors in proportion.", "The states at the Fermi level are averaged over about 0.1 eV.", "A label such as Ir1 counts that element's sites, in the structure's order.", "The formation energy is relative to double hcp La, fcc Ir, fcc Au and diamond Ge.", "Our list of phases has no other structure of this formula, so none was compared."], "caution": "Some of these results are doubtful; see the notes after them.", "structure": {"cell": {"a": 4.368, "c": 10.111}, "sites": [["La", "2g", 0, 0.5, 0.2603], ["Ir", "1a", 0, 0, 0], ["Ir", "2g", 0, 0.5, 0.6216], ["Au", "1b", 0.5, 0.5, 0], ["Ge", "1c", 0.5, 0.5, 0.5], ["Ge", "1d", 0, 0, 0.5], ["Ge", "2g", 0, 0.5, 0.8625]], "relaxed_in": "r²SCAN", "before_relaxation": {"source": "a calculated one from the Alexandria database", "space_group": "P-4m2", "cell": {"a": 4.394, "c": 10.188}, "sites": [["La", "2g", 0, 0.5, 0.2614], ["Ir", "1a", 0, 0, 0], ["Ir", "2g", 0, 0.5, 0.6222], ["Au", "1b", 0.5, 0.5, 0], ["Ge", "1c", 0.5, 0.5, 0.5], ["Ge", "1d", 0, 0, 0.5], ["Ge", "2g", 0, 0.5, 0.8625]]}}, "values": {"formation_energy_eV_per_atom": -0.77, "energy_above_hull_meV_per_atom": 64, "cohesive_energy_eV_per_atom": 5.59, "band_gap_eV": 0.0, "states_at_fermi_level_per_eV_per_atom": 0.48, "unenhanced_sommerfeld_coefficient_mJ_per_K2_per_mol_of_atoms": 1.14, "density_g_per_cm3": 11.55, "volume_Å3_per_atom": 19.29, "magnetic_order": "none", "formation_energy_with_spin_orbit_eV_per_atom": -0.77, "band_gap_with_spin_orbit_eV": 0.0, "states_at_fermi_level_with_spin_orbit_per_eV_per_atom": 0.51, "dimensions_of_bonding": 3, "is_polar": false, "nearest_neighbours_Å": {"Ir–Ge": 2.44, "Au–Ge": 2.59, "La–Ge": 3.26}, "neighbours": {"La": "8 Ge (4 at 3.26 and 4 at 3.33 Å), 6 Ir (4 at 3.31 and 2 at 3.42 Å) and 2 Au at 3.42 Å", "Ir1": "4 Ge at 2.59 Å, 4 Au at 3.09 Å and 4 La at 3.42 Å", "Ir2": "5 Ge (1 at 2.44 and 4 at 2.51 Å) and 4 La at 3.31 Å", "Au": "4 Ge at 2.59 Å, 4 Ir at 3.09 Å and 4 La at 3.42 Å", "Ge1 and Ge2": "4 Ir at 2.51 Å, 4 Ge at 3.09 Å and 4 La at 3.26 Å", "Ge3": "3 Ir (1 at 2.44 and 2 at 2.59 Å), 2 Au at 2.59 Å and 4 La at 3.33 Å"}, "shortest_distances_of_other_pairs_Å": {"Ir–Ir": 3.95}, "lowest_mixture_of_other_formulas": [{"formula": "LaIr2Ge2", "space_group": "P4/nmm", "share_of_atoms": 0.5, "formation_energy_eV_per_atom": -0.869, "structure_is_from": "the Materials Project"}, {"formula": "LaIrAuGe2", "space_group": "P4/nmm", "share_of_atoms": 0.5, "formation_energy_eV_per_atom": -0.798, "structure_is_from": "OQMD"}], "energy_above_that_mixture_meV_per_atom": 64}, "notes_on_the_results": {"notes": ["In a separate calculation of its elastic constants at 0 K, a strain lowered the structure's energy, so it came out mechanically unstable. These values are for it undistorted.", "No lower state came from starting with parallel or opposed spins."]}, "run_times": {"relaxation_and_ground_state": ["The learned potential PET-MAD, first guess at the structure, which DFT may not use (10 atoms): 9 s on 4 vCPUs (Intel Xeon).", "r²SCAN single point, 9 runs (10 atoms): from 11 s (192 k-points, light settings) to 28 s (192 k-points, spin-polarised, light settings) on 4 vCPUs, summing to 2.9 min.", "r²SCAN single point, 3 runs (20 atoms, spin-polarised, light settings): from 20 s (100 k-points) to 29 s (128 k-points) on 16 vCPUs (AMD EPYC), summing to 71 s.", "r²SCAN relaxation (10 atoms, 196 k-points, 5 steps): 37 s on 4 vCPUs (AMD EPYC).", "r²SCAN relaxation (10 atoms, 486 k-points, 4 steps): 20 s on 16 vCPUs (AMD EPYC).", "r²SCAN single point with band energies (10 atoms, 256 k-points, bands at 126 k-points): 16 s on 16 vCPUs (AMD EPYC).", "r²SCAN single point with density of states (10 atoms, 147 k-points, 1,176-point k-mesh for the density of states): 15 s on 16 vCPUs (AMD EPYC).", "r²SCAN+SOC single point with density of states (10 atoms, 147 k-points, 1,176-point k-mesh for the density of states): 47 s on 16 vCPUs (AMD EPYC).", "Together these used 60 vCPU-minutes."]}}